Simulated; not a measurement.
{"formula": "Sc2MnAl3", "space_group": "R-3m", "property": "magnetic ground state among collinear orders", "method": {"name": "r²SCAN", "program": "dft", "known_error": "On metals of V to Ni other than oxides and halides in our tests, it told rightly whether a magnet has a net moment or is an antiferromagnet in 82 of 96, made strong magnets' net moments 14% too large on average, and gave moments to 13 of 22 that have no magnetic order. Its competing phases and elements may have used one too. Put on one zero, their energies agreed within 0.13 meV per atom in nine of ten, but about one magnetic run in fifty ended in another state."}, "notes": ["The moments are spins alone, and a site's is that within a sphere whose radius is about 0.4 of its atom's shortest bond.", "Plain r²SCAN's moments in the antiferromagnetic metals that we tested were about right where the measured ones are large, but 1 to 2 μB too high where those are about 2 μB or less. Plain r²SCAN also gives moments, small or large, to many metals that have no magnetic order."], "caution": "Some of these results are doubtful; see the notes after them.", "values": {"magnetic_order": "antiferromagnetic", "kind_of_order_is_decided_in_this_method": false, "net_moment_μB_per_formula_unit": 0.0, "site_moments_μB": {"Sc": [0.07, -0.07, 0.0], "Mn": [3.41, -3.41], "Al": [0.05, -0.05, 0.0]}, "list_of_orders": [{"order": "parallel spins", "energy_meV_per_magnetic_atom": 0}, {"order": "the ground state's order (spins opposed in 1/6 of the Mn–Mn pairs at 5.27 Å)", "energy_meV_per_magnetic_atom": 0.3}, {"order": "spins opposed in 1/3 of the Mn–Mn pairs at 5.27 Å", "energy_meV_per_magnetic_atom": 45}, {"order": "spins opposed in 2/3 of the Mn–Mn pairs at 5.27 Å", "energy_meV_per_magnetic_atom": 89}, {"order": "spins opposed in all of the Mn–Mn pairs at 5.27 Å", "energy_meV_per_magnetic_atom": 116}]}, "structure": {"cell": {"a": 5.365, "c": 12.798}, "sites": [["Sc", "6c", 0, 0, 0.3733], ["Mn", "3a", 0, 0, 0], ["Al", "9d", 0.5, 0, 0.5]], "relaxed_in": "r²SCAN", "starting_structure": "a calculated one, made by putting other elements into a structure from the Materials Project or the Crystallography Open Database and relaxing it with the learned potential PET-OMat"}, "ground_state": {"method": "r²SCAN", "program": "dft", "energy_above_hull_meV_per_atom": 0}, "notes_on_the_results": {"notes": ["By their coarse meshes of k-points, the list's energies can be several meV off.", "The magnetic order is undecided, since the lowest states are too close to rank with confidence. One of them has a net moment of 3.4 μB per formula unit, and the values are for another. Spins are opposed in 1/6 of the Mn–Mn pairs at 5.27 Å and in 1/3 at 5.36 Å. The spins form (101) layers 4.4 Å apart, two up and two down.", "This is the lowest state found from five collinear starts. The list's distances and energies, per Mn, are from rougher runs with fewer k-points, on the structure relaxed from parallel spins. With the two compared states relaxed and with the full k-points, this state lies 2.8 meV per Mn below parallel spins.", "In its magnetic order, a distortion strains the crystal by up to 0.2% and shifts atoms by up to 0.02 Å, which is averaged out in the structure that is given."]}}